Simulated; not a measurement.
{"formula": "La2RhGa4Sn2", "space_group": "I4/mmm", "property": "optical response and colour of a metal", "method": {"name": "r²SCAN", "program": "dft", "known_error": "In our tests on 21 metals, its reflectance near 633 nm missed the measured one by 4 percentage points in the median, but by 19 to 28 in copper, TiN and AuAl₂, and in an earlier test by 38 in VN."}, "notes": ["The spectrum is that of independent particles, without local fields or spin–orbit coupling. The free electrons' damping isn't calculated, but taken as 0.1 eV. The transitions between bands are smeared by 0.1 eV, and their lifetimes, which would smooth peaks and dips, are left out.", "A reflectance is a flat surface's at normal incidence, and the colour is that of its mirror reflection in daylight. They and ε are means over polarisations. The film is free-standing and has that mean ε, and the sunlight is AM1.5G. The sphere is far smaller than the wavelength, and a value for a range is a mean over photon energy. The dip is the lowest clear local minimum from 390 to 750 nm, and its place is only rough.", "r²SCAN misplaces the f levels of La, so the transitions from or to them are unreliable.", "The lowest plasmon is taken as the first energy at which ε₁ rises through zero with an ε₂ under 2, or under 5 if that zero is sharp. The strongest peak of energy loss can lie far higher. Over 8 eV ε₁ often grazes zero, so the plasmon can be many eV wide, and another zero could have counted. Its energy hasn't been tested against measurement."], "structure": {"cell": {"a": 6.529, "c": 9.263}, "sites": [["La", "4d", 0, 0.5, 0.25], ["Rh", "2a", 0, 0, 0], ["Ga", "8h", 0.2755, 0.2755, 0], ["Sn", "4e", 0, 0, 0.2869]], "relaxed_in": "r²SCAN", "starting_structure": "a calculated one from the Alexandria database"}, "values": {"unscreened_plasma_energy_of_free_electrons_eV": 4.01, "least_unscreened_plasma_energy_over_polarisations_eV": 3.79, "polarisation_of_plasmon_and_onset": "none, as they are those of the mean ε", "lowest_plasmon_eV": 13.7, "interband_onset_eV": null, "reflectance_percent": {"450 nm": 55, "550 nm": 53, "633 nm": 56, "650 nm": 56}, "permittivity_at_633_nm": {"ε1": 0.31, "ε2": 23}, "dip_in_reflectance": {"wavelength_nm": 540, "reflectance_percent": 52}, "interband_ε2": {"0.5 eV": 32, "0.75 eV": 29, "1 eV": 40, "1.25 eV": 39, "1.5 eV": 29, "2 eV": 23, "3 eV": 17, "5 eV": 9.6}, "colour_CIELAB": {"L*": 79, "a*": 2, "b*": -1, "C*": 2}, "sunlight_absorbed_by_an_opaque_piece_percent": 41, "daylight_through_a_10_nm_film_percent": 20, "width_of_hyperbolic_range_eV": 0.0, "absorption_of_a_small_sphere_in_water_um2_per_um3": {"400 to 700 nm": 13, "700 to 1350 nm": 4.3}, "mean_interband_ε2_from_800_to_2500_nm": 34}, "ground_state": {"method": "r²SCAN", "program": "dft", "energy_above_hull_meV_per_atom": 79, "magnetic_order": "none"}, "notes_on_the_results": {"notes": ["The free electrons' plasma energy is 4.01 eV (4.1 across c and 3.8 along c). The mean ε₁ first rises through zero at 0.67 eV, but with an ε₂ of 31 that is too damped to count as a plasmon. The lowest zero that is sharp, or has little loss, is the plasmon at 13.70 eV.", "Up to 8 eV, the mean ε₂ of the transitions between bands has a local peak of 42 at 1.1 eV. It is already over 1 at 0.3 eV, the lowest energy that is looked at, so no onset is given. A clear window, in which it stays under 1 just above the plasmon, is looked for only where the plasmon lies under 5 eV.", "At 633 nm, depending on the polarisation, it reflects 57% across c and 54% along c, a contrast of 3 points.", "The absorption of a small sphere of it in water has no strong, clear peak between 0.5 and 5 eV, but rises to 56 μm² per μm³ by 5 eV. The sphere's plasmon needs ε₁ near −3.5 and a small ε₂.", "From 1.55 eV to 1.94 eV, ε₁ is negative for one polarisation and positive for another, and that is the widest of several such stretches. But to count as hyperbolic it has to be larger in size than ε₂ in both, and no such range is 0.05 eV wide. Within that stretch it comes nearest at 1.76 eV, where ε is 3.1 + 24i across c and −5.2 + 26i along c."]}, "run_times": {"this_property": ["r²SCAN single point with independent-particle optics (9 atoms, 7×7×7 k-mesh, 146 bands, k·p interpolation between the k-points): 45 s on 4 vCPUs (AMD EPYC)."]}}